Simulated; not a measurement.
{"material": "amorphous Ti₀.₉Sc₀.₁O₁.₉₅ on GaN", "family": "amorphous insulators on GaN and silicon carbide", "design": {"channel": "GaN", "host": "Ti", "guest": "Sc", "share": 0.1, "nitrogen": 0}, "what": "one periodic stack of amorphous Ti₀.₉Sc₀.₁O₁.₉₅ and GaN(0001), with two interfaces", "formula": "Ga120Sc4Ti34H18N120O83", "method": "Quenched from the melt with the learned potential PET-MAD, and partly relaxed in r²SCAN with the channel's inner planes held. The barriers use this stack's line-up, HSE06 edges for the channel, and dielectric-dependent PBE0 edges for the vibrating glass. The channel is two mirrored halves, whose backs are capped with hydrogen and face each other across a gap.", "check_against_measurements": {"summary": "Barriers for holes were compared with 18 photoemission values from three groups, mostly of simple oxides on GaN. A change of insulator within one group's values was 0.63 eV off, against 1.03 eV for predicting no change, but among the metal oxides alone it was hardly better than predicting no change. Barriers for electrons failed the same check (1.6 eV off, no better than no change), and oxynitrides, the interface's own dipole and the other properties are unchecked.", "properties": {"barrier for holes": {"bar": "missed, with an error in a change of 0.63 eV, where 0.5 was allowed and predicting no change gives 1.03", "least_change_taken_as_resolved": "0.65 eV"}}, "failed": {"barrier for electrons": "an error in a change of 1.63 eV, against a bar of 0.50 and 1.60 for predicting no change"}}, "known_limit": "Against 12 measured cases on GaN and SiC, ten of this method's conduction edges were within about 0.8 eV, as often high as low. MgO's was about 3 eV too low, and that of an oxide of Al and Ti 1.5 eV too high. So a change in the barrier for electrons between insulators was no better than predicting none.", "caveats": ["By our own rule, a cell is partly crystallised if its cations' strongest Bragg peak is over half a perfect crystal's. Glassy ones have 0.15 to 0.4 of it, and some lie between.", "The hybrid's gaps of these glasses can miss those of real films by about 2 eV either way. Silica's is 9.9 eV against a measured 8.9 (Afanas'ev and Stesmans, 2000), and MgO's barriers on GaN are 2.3 eV for holes and 0.1 for electrons, against a measured 1.2 and 2.8 (Supardan and colleagues, 2019)."], "against_photoemission": "This very pair wasn't compared. In the check's TiO₂ on GaN, the insulator's conduction edge over the channel's valence edge is 0.53 eV above one group's measured value, and the barrier for holes is 0.34 eV above one group's measured value. This design may miss by another amount.", "quench_ps": 13.8, "partly_crystallised": false, "strongest_bragg_peak_of_the_cations": 0.205, "barriers_ev": {"electrons": 0.403, "holes": 1.21}, "r2scan_gap_at_one_k_point_ev": 2.156, "largest_force_left_ev_angstrom": 0.089, "structure_from_learned_potential": {"lattice_angstrom": [[9.567, 5.524, 0.0], [-9.567, 5.524, 0.0], [0.0, 0.0, 46.21]], "sites_fractional": [["Ga", 0.0019, 0.5064, 0.6104], ["Ga", 0.1661, 0.8353, 0.6065], ["Ga", 0.9981, 0.0036, 0.6062], ["Ga", 0.166, 0.3344, 0.6064], ["Ga", 0.3281, 0.6643, 0.6071], ["Ga", 0.3283, 0.1655, 0.6074], ["Ga", 0.4965, 0.4976, 0.6043], ["Ga", 0.6558, 0.8307, 0.6029], ["Ga", 0.4935, 0.001, 0.6059], ["Ga", 0.6639, 0.3325, 0.6076], ["Ga", 0.8295, 0.6814, 0.6073], ["Ga", 0.8219, 0.1589, 0.6094], ["N", 0.1644, 0.6674, 0.5933], ["N", 0.3283, 0.0014, 0.5922], ["N", 0.1644, 0.1685, 0.5925], ["N", 0.3297, 0.4996, 0.592], ["N", 0.4895, 0.8331, 0.5921], ["N", 0.497, 0.3301, 0.5935], ["N", 0.6613, 0.666, 0.5911], ["N", 0.8283, 0.9986, 0.593], ["N", 0.6637, 0.1665, 0.5927], ["N", 0.8327, 0.5083, 0.5969], ["N", 0.0018, 0.8385, 0.593], ["N", 0.9926, 0.332, 0.5964], ["Ga", 0.1665, 0.6667, 0.5512], ["Ga", 0.3327, 0.0002, 0.5507], ["Ga", 0.167, 0.167, 0.5507], ["Ga", 0.3326, 0.5001, 0.5504], ["Ga", 0.4977, 0.8332, 0.5503], ["Ga", 0.4996, 0.3321, 0.551], ["Ga", 0.6666, 0.6664, 0.5497], ["Ga", 0.8334, 0.0008, 0.5508], ["Ga", 0.6667, 0.1664, 0.551], ["Ga", 0.8338, 0.5015, 0.5524], ["Ga", 0.0008, 0.8343, 0.5508], ["Ga", 0.9983, 0.3331, 0.5523], ["N", 0.0, 0.5, 0.5371], ["N", 0.1667, 0.8333, 0.5371], ["N", 0.0, 0.0, 0.5371], ["N", 0.1667, 0.3333, 0.5371], ["N", 0.3333, 0.6667, 0.5371], ["N", 0.3333, 0.1667, 0.5371], ["N", 0.5, 0.5, 0.5371], ["N", 0.6667, 0.8333, 0.5371], ["N", 0.5, 0.0, 0.5371], ["N", 0.6667, 0.3333, 0.5371], ["N", 0.8333, 0.6667, 0.5371], ["N", 0.8333, 0.1667, 0.5371], ["Ga", 0.0, 0.5, 0.4948], ["Ga", 0.1667, 0.8333, 0.4948], ["Ga", 0.0, 0.0, 0.4948], ["Ga", 0.1667, 0.3333, 0.4948], ["Ga", 0.3333, 0.6667, 0.4948], ["Ga", 0.3333, 0.1667, 0.4948], ["Ga", 0.5, 0.5, 0.4948], ["Ga", 0.6667, 0.8333, 0.4948], ["Ga", 0.5, 0.0, 0.4948], ["Ga", 0.6667, 0.3333, 0.4948], ["Ga", 0.8333, 0.6667, 0.4948], ["Ga", 0.8333, 0.1667, 0.4948], ["N", 0.1667, 0.6667, 0.4809], ["N", 0.3333, 1.0, 0.4809], ["N", 0.1667, 0.1667, 0.4809], ["N", 0.3333, 0.5, 0.4809], ["N", 0.5, 0.8333, 0.4809], ["N", 0.5, 0.3333, 0.4809], ["N", 0.6667, 0.6667, 0.4809], ["N", 0.8333, 1.0, 0.4809], ["N", 0.6667, 0.1667, 0.4809], ["N", 0.8333, 0.5, 0.4809], ["N", 0.0, 0.8333, 0.4809], ["N", 1.0, 0.3333, 0.4809], ["Ga", 0.1667, 0.6667, 0.4386], ["Ga", 0.3333, 1.0, 0.4386], ["Ga", 0.1667, 0.1667, 0.4386], ["Ga", 0.3333, 0.5, 0.4386], ["Ga", 0.5, 0.8333, 0.4386], ["Ga", 0.5, 0.3333, 0.4386], ["Ga", 0.6667, 0.6667, 0.4386], ["Ga", 0.8333, 1.0, 0.4386], ["Ga", 0.6667, 0.1667, 0.4386], ["Ga", 0.8333, 0.5, 0.4386], ["Ga", 0.0, 0.8333, 0.4386], ["Ga", 1.0, 0.3333, 0.4386], ["N", 0.0, 0.5, 0.4247], ["N", 0.1667, 0.8333, 0.4247], ["N", 0.0, 0.0, 0.4247], ["N", 0.1667, 0.3333, 0.4247], ["N", 0.3333, 0.6667, 0.4247], ["N", 0.3333, 0.1667, 0.4247], ["N", 0.5, 0.5, 0.4247], ["N", 0.6667, 0.8333, 0.4247], ["N", 0.5, 0.0, 0.4247], ["N", 0.6667, 0.3333, 0.4247], ["N", 0.8333, 0.6667, 0.4247], ["N", 0.8333, 0.1667, 0.4247], ["Ga", 0.0, 0.5, 0.3824], ["Ga", 0.1667, 0.8333, 0.3824], ["Ga", 0.0, 0.0, 0.3824], ["Ga", 0.1667, 0.3333, 0.3824], ["Ga", 0.3333, 0.6667, 0.3824], ["Ga", 0.3333, 0.1667, 0.3824], ["Ga", 0.5, 0.5, 0.3824], ["Ga", 0.6667, 0.8333, 0.3824], ["Ga", 0.5, 0.0, 0.3824], ["Ga", 0.6667, 0.3333, 0.3824], ["Ga", 0.8333, 0.6667, 0.3824], ["Ga", 0.8333, 0.1667, 0.3824], ["N", 0.1667, 0.6667, 0.3685], ["N", 0.3333, 1.0, 0.3685], ["N", 0.1667, 0.1667, 0.3685], ["N", 0.3333, 0.5, 0.3685], ["N", 0.5, 0.8333, 0.3685], ["N", 0.5, 0.3333, 0.3685], ["N", 0.6667, 0.6667, 0.3685], ["N", 0.8333, 1.0, 0.3685], ["N", 0.6667, 0.1667, 0.3685], ["N", 0.8333, 0.5, 0.3685], ["N", 0.0, 0.8333, 0.3685], ["N", 1.0, 0.3333, 0.3685], ["H", 0.3333, 1.0, 0.3464], ["H", 0.1667, 0.1667, 0.3464], ["H", 0.3333, 0.5, 0.3464], ["H", 0.5, 0.8333, 0.3464], ["H", 0.6667, 0.6667, 0.3464], ["H", 0.6667, 0.1667, 0.3464], ["H", 0.8333, 0.5, 0.3464], ["H", 0.0, 0.8333, 0.3464], ["H", 1.0, 0.3333, 0.3464], ["Ga", 0.0001, 0.5051, 0.0008], ["Ga", 0.171, 0.8391, 0.0016], ["Ga", 0.9999, 0.0102, 0.9978], ["Ga", 0.1717, 0.3363, 0.999], ["Ga", 0.3282, 0.6654, 0.0], ["Ga", 0.3329, 0.1688, 0.0017], ["Ga", 0.5009, 0.5064, 0.0001], ["Ga", 0.6681, 0.8356, 0.0006], ["Ga", 0.5003, 0.0052, 0.0003], ["Ga", 0.6702, 0.3374, 0.9991], ["Ga", 0.8336, 0.6684, 0.9995], ["Ga", 0.8293, 0.1665, 0.9996], ["N", 0.1655, 0.6698, 0.0152], ["N", 0.3355, 0.0036, 0.0156], ["N", 0.1659, 0.1691, 0.0143], ["N", 0.3333, 0.5025, 0.0144], ["N", 0.4984, 0.8346, 0.0124], ["N", 0.5026, 0.3385, 0.0126], ["N", 0.6692, 0.6701, 0.0146], ["N", 0.8331, 0.0028, 0.0143], ["N", 0.6662, 0.1706, 0.0145], ["N", 0.8332, 0.5032, 0.0145], ["N", 0.0005, 0.8402, 0.0115], ["N", 0.0008, 0.3352, 0.0118], ["Ga", 0.1667, 0.6669, 0.0567], ["Ga", 0.3339, 0.0004, 0.0569], ["Ga", 0.1659, 0.1666, 0.0561], ["Ga", 0.3332, 0.5, 0.0562], ["Ga", 0.4997, 0.8335, 0.0556], ["Ga", 0.501, 0.3343, 0.0556], ["Ga", 0.6672, 0.667, 0.0562], ["Ga", 0.8338, 0.0004, 0.056], ["Ga", 0.6668, 0.1674, 0.0562], ["Ga", 0.8331, 0.5003, 0.0562], ["Ga", 0.9997, 0.8347, 0.0552], ["Ga", 0.0003, 0.3333, 0.0553], ["N", 0.0, 0.5, 0.0701], ["N", 0.1667, 0.8333, 0.0701], ["N", 0.0, 0.0, 0.0701], ["N", 0.1667, 0.3333, 0.0701], ["N", 0.3333, 0.6667, 0.0701], ["N", 0.3333, 0.1667, 0.0701], ["N", 0.5, 0.5, 0.0701], ["N", 0.6667, 0.8333, 0.0701], ["N", 0.5, 0.0, 0.0701], ["N", 0.6667, 0.3333, 0.0701], ["N", 0.8333, 0.6667, 0.0701], ["N", 0.8333, 0.1667, 0.0701], ["Ga", 0.0, 0.5, 0.1124], ["Ga", 0.1667, 0.8333, 0.1124], ["Ga", 0.0, 0.0, 0.1124], ["Ga", 0.1667, 0.3333, 0.1124], ["Ga", 0.3333, 0.6667, 0.1124], ["Ga", 0.3333, 0.1667, 0.1124], ["Ga", 0.5, 0.5, 0.1124], ["Ga", 0.6667, 0.8333, 0.1124], ["Ga", 0.5, 0.0, 0.1124], ["Ga", 0.6667, 0.3333, 0.1124], ["Ga", 0.8333, 0.6667, 0.1124], ["Ga", 0.8333, 0.1667, 0.1124], ["N", 0.1667, 0.6667, 0.1263], ["N", 0.3333, 1.0, 0.1263], ["N", 0.1667, 0.1667, 0.1263], ["N", 0.3333, 0.5, 0.1263], ["N", 0.5, 0.8333, 0.1263], ["N", 0.5, 0.3333, 0.1263], ["N", 0.6667, 0.6667, 0.1263], ["N", 0.8333, 1.0, 0.1263], ["N", 0.6667, 0.1667, 0.1263], ["N", 0.8333, 0.5, 0.1263], ["N", 0.0, 0.8333, 0.1263], ["N", 1.0, 0.3333, 0.1263], ["Ga", 0.1667, 0.6667, 0.1686], ["Ga", 0.3333, 1.0, 0.1686], ["Ga", 0.1667, 0.1667, 0.1686], ["Ga", 0.3333, 0.5, 0.1686], ["Ga", 0.5, 0.8333, 0.1686], ["Ga", 0.5, 0.3333, 0.1686], ["Ga", 0.6667, 0.6667, 0.1686], ["Ga", 0.8333, 1.0, 0.1686], ["Ga", 0.6667, 0.1667, 0.1686], ["Ga", 0.8333, 0.5, 0.1686], ["Ga", 0.0, 0.8333, 0.1686], ["Ga", 1.0, 0.3333, 0.1686], ["N", 0.0, 0.5, 0.1825], ["N", 0.1667, 0.8333, 0.1825], ["N", 0.0, 0.0, 0.1825], ["N", 0.1667, 0.3333, 0.1825], ["N", 0.3333, 0.6667, 0.1825], ["N", 0.3333, 0.1667, 0.1825], ["N", 0.5, 0.5, 0.1825], ["N", 0.6667, 0.8333, 0.1825], ["N", 0.5, 0.0, 0.1825], ["N", 0.6667, 0.3333, 0.1825], ["N", 0.8333, 0.6667, 0.1825], ["N", 0.8333, 0.1667, 0.1825], ["Ga", 0.0, 0.5, 0.2248], ["Ga", 0.1667, 0.8333, 0.2248], ["Ga", 0.0, 0.0, 0.2248], ["Ga", 0.1667, 0.3333, 0.2248], ["Ga", 0.3333, 0.6667, 0.2248], ["Ga", 0.3333, 0.1667, 0.2248], ["Ga", 0.5, 0.5, 0.2248], ["Ga", 0.6667, 0.8333, 0.2248], ["Ga", 0.5, 0.0, 0.2248], ["Ga", 0.6667, 0.3333, 0.2248], ["Ga", 0.8333, 0.6667, 0.2248], ["Ga", 0.8333, 0.1667, 0.2248], ["N", 0.1667, 0.6667, 0.2387], ["N", 0.3333, 1.0, 0.2387], ["N", 0.1667, 0.1667, 0.2387], ["N", 0.3333, 0.5, 0.2387], ["N", 0.5, 0.8333, 0.2387], ["N", 0.5, 0.3333, 0.2387], ["N", 0.6667, 0.6667, 0.2387], ["N", 0.8333, 1.0, 0.2387], ["N", 0.6667, 0.1667, 0.2387], ["N", 0.8333, 0.5, 0.2387], ["N", 0.0, 0.8333, 0.2387], ["N", 1.0, 0.3333, 0.2387], ["H", 0.3333, 1.0, 0.2607], ["H", 0.1667, 0.1667, 0.2607], ["H", 0.3333, 0.5, 0.2607], ["H", 0.5, 0.8333, 0.2607], ["H", 0.6667, 0.6667, 0.2607], ["H", 0.6667, 0.1667, 0.2607], ["H", 0.8333, 0.5, 0.2607], ["H", 0.0, 0.8333, 0.2607], ["H", 1.0, 0.3333, 0.2607], ["Ti", 0.6998, 0.5521, 0.833], ["Ti", 0.1833, 0.5133, 0.8332], ["O", 0.1038, 0.1342, 0.7449], ["O", 0.6607, 0.7328, 0.6883], ["O", 0.5171, 0.5167, 0.6436], ["O", 0.9879, 0.0598, 0.9591], ["O", 0.1798, 0.3471, 0.841], ["O", 0.8826, 0.5331, 0.758], ["O", 0.1787, 0.0879, 0.9152], ["O", 0.2932, 0.7679, 0.7537], ["O", 0.7083, 0.3439, 0.9594], ["Ti", 0.1624, 0.687, 0.9406], ["O", 0.7351, 0.1225, 0.8044], ["Ti", 0.6826, 0.4857, 0.7493], ["O", 0.048, 0.5286, 0.7027], ["O", 0.9407, 0.1373, 0.9109], ["Ti", 0.1116, 0.1948, 0.9318], ["O", 0.0555, 0.5442, 0.6494], ["O", 0.7875, 0.2672, 0.6947], ["O", 0.2797, 0.676, 0.8515], ["O", 0.0024, 0.6254, 0.9125], ["O", 0.4971, 0.0355, 0.9606], ["Ti", 0.7063, 0.1771, 0.7699], ["O", 0.1037, 0.5509, 0.7984], ["O", 0.3174, 0.282, 0.7943], ["Ti", 0.2627, 0.6078, 0.7698], ["O", 0.3701, 0.3729, 0.9056], ["Sc", 0.3274, 0.5131, 0.9305], ["Ti", 0.8459, 0.7617, 0.7105], ["O", 0.3141, 0.1396, 0.9629], ["O", 0.3029, 0.0297, 0.7473], ["Ti", 0.5297, 0.6903, 0.7214], ["Ti", 0.1508, 0.2206, 0.8125], ["O", 0.4899, 0.388, 0.7508], ["O", 0.9864, 0.927, 0.8705], ["Ti", 0.1414, 0.0056, 0.7313], ["O", 0.4422, 0.6308, 0.7564], ["O", 0.7277, 0.4502, 0.7148], ["Ti", 0.5357, 0.4767, 0.8914], ["Ti", 0.7281, 0.0891, 0.8439], ["O", 0.6611, 0.2958, 0.6465], ["O", 0.2532, 0.6546, 0.9095], ["O", 0.4752, 0.0713, 0.6961], ["O", 0.0441, 0.2524, 0.7868], ["O", 0.4991, 0.1572, 0.9161], ["O", 0.1293, 0.3713, 0.9114], ["Ti", 0.786, 0.8245, 0.8705], ["O", 0.1725, 0.8384, 0.647], ["O", 0.5248, 0.6289, 0.9111], ["O", 0.1761, 0.4529, 0.7463], ["O", 0.2089, 0.3352, 0.9599], ["Ti", 0.8732, 0.41, 0.7186], ["O", 0.6187, 0.8227, 0.6427], ["Sc", 0.4319, 0.1982, 0.7723], ["O", 0.1162, 0.8013, 0.8577], ["Ti", 0.1398, 0.1738, 0.6694], ["Ti", 0.0246, 0.8603, 0.8307], ["O", 0.2926, 0.1392, 0.647], ["O", 0.8276, 0.3356, 0.9136], ["O", 0.4599, 0.1526, 0.8118], ["Ti", 0.4783, 0.1837, 0.849], ["O", 0.9906, 0.0566, 0.6457], ["O", 0.0476, 0.4867, 0.8662], ["O", 0.781, 0.1298, 0.9611], ["Ti", 0.3467, 0.0351, 0.9389], ["O", 0.2118, 0.8477, 0.9623], ["O", 0.6948, 0.6622, 0.7377], ["O", 0.5653, 0.3824, 0.8556], ["O", 0.4669, 0.014, 0.6453], ["O", 0.9292, 0.6909, 0.6851], ["O", 0.631, 0.5409, 0.7975], ["O", 0.5071, 0.5506, 0.9615], ["O", 0.1937, 0.337, 0.6464], ["O", 0.39, 0.5684, 0.6964], ["O", 0.0404, 0.7744, 0.7978], ["O", 0.8746, 0.266, 0.7461], ["Ti", 0.8392, 0.5064, 0.9351], ["O", 0.8359, 0.7526, 0.8333], ["Ti", 0.0517, 0.2685, 0.748], ["O", 0.7208, 0.9249, 0.854], ["O", 0.5892, 0.1117, 0.8581], ["Ti", 0.1541, 0.6727, 0.8788], ["Ti", 0.9608, 0.5904, 0.7937], ["O", 0.2795, 0.6317, 0.9614], ["Ti", 0.6529, 0.1686, 0.9343], ["O", 0.7602, 0.0992, 0.6479], ["Sc", 0.1787, 0.4696, 0.6765], ["Ti", 0.6479, 0.1576, 0.6675], ["Ti", 0.8019, 0.9028, 0.6605], ["Ti", 0.321, 0.0024, 0.67], ["O", 0.8091, 0.6426, 0.9594], ["O", 0.1962, 0.064, 0.6937], ["O", 0.2988, 0.0917, 0.8624], ["Ti", 0.6633, 0.6725, 0.939], ["O", 0.8383, 0.5131, 0.8235], ["O", 0.0797, 0.0358, 0.8174], ["O", 0.5113, 0.8422, 0.7167], ["O", 0.1028, 0.2725, 0.6965], ["O", 0.6399, 0.6324, 0.8635], ["O", 0.7803, 0.8365, 0.9109], ["O", 0.653, 0.3068, 0.7698], ["Sc", 0.4431, 0.486, 0.7836], ["Ti", 0.5002, 0.6466, 0.6612], ["O", 0.3264, 0.5568, 0.804], ["O", 0.8357, 0.7867, 0.6406], ["Ti", 0.7943, 0.0013, 0.9341], ["O", 0.8928, 0.9354, 0.6961], ["O", 0.3337, 0.6341, 0.6469], ["Ti", 0.1634, 0.9692, 0.8859], ["O", 0.694, 0.8354, 0.9608], ["O", 0.2417, 0.8392, 0.698], ["O", 0.9874, 0.8331, 0.736], ["O", 0.6895, 0.5212, 0.9151], ["O", 0.8872, 0.2176, 0.8595], ["Ti", 0.9638, 0.3184, 0.8928], ["O", 0.67, 0.0313, 0.9146], ["Ti", 0.404, 0.9214, 0.7287], ["O", 0.9987, 0.5453, 0.9616], ["O", 0.5478, 0.0421, 0.7542], ["O", 0.2362, 0.8822, 0.9091], ["Ti", 0.0847, 0.6918, 0.6765]]}, "structure_after_r2scan": {"lattice_angstrom": [[9.567, 5.524, 0.0], [-9.567, 5.524, 0.0], [0.0, 0.0, 46.21]], "sites_fractional": [["Ga", 0.0055, 0.5013, 0.6099], ["Ga", 0.1673, 0.8324, 0.6072], ["Ga", 0.999, 0.0016, 0.6063], ["Ga", 0.1676, 0.3318, 0.6061], ["Ga", 0.3313, 0.6631, 0.608], ["Ga", 0.3308, 0.1635, 0.6078], ["Ga", 0.4984, 0.4973, 0.6046], ["Ga", 0.6624, 0.8324, 0.6051], ["Ga", 0.496, 0.001, 0.6066], ["Ga", 0.6646, 0.3311, 0.6081], ["Ga", 0.8319, 0.6712, 0.6064], ["Ga", 0.8245, 0.1622, 0.6088], ["N", 0.1675, 0.6659, 0.5935], ["N", 0.3297, 0.9989, 0.5926], ["N", 0.1657, 0.1649, 0.5927], ["N", 0.3316, 0.4988, 0.5923], ["N", 0.4954, 0.8329, 0.5935], ["N", 0.498, 0.3297, 0.5936], ["N", 0.665, 0.6665, 0.5918], ["N", 0.8311, 0.9997, 0.5934], ["N", 0.6637, 0.1663, 0.5925], ["N", 0.8354, 0.502, 0.596], ["N", 0.0023, 0.836, 0.5933], ["N", 0.996, 0.33, 0.5952], ["Ga", 0.167, 0.6666, 0.5514], ["Ga", 0.3327, 0.9999, 0.5509], ["Ga", 0.167, 0.1664, 0.5508], ["Ga", 0.3329, 0.5003, 0.5506], ["Ga", 0.4987, 0.8332, 0.5511], ["Ga", 0.4997, 0.332, 0.5512], ["Ga", 0.6668, 0.6668, 0.5502], ["Ga", 0.8333, 0.0007, 0.551], ["Ga", 0.6664, 0.1666, 0.551], ["Ga", 0.834, 0.5, 0.5521], ["Ga", 0.0011, 0.8342, 0.551], ["Ga", 0.9989, 0.3328, 0.552], ["N", 0.0, 0.5, 0.5371], ["N", 0.1667, 0.8333, 0.5371], ["N", 0.0, 0.0, 0.5371], ["N", 0.1667, 0.3333, 0.5371], ["N", 0.3333, 0.6667, 0.5371], ["N", 0.3333, 0.1667, 0.5371], ["N", 0.5, 0.5, 0.5371], ["N", 0.6667, 0.8333, 0.5371], ["N", 0.5, 0.0, 0.5371], ["N", 0.6667, 0.3333, 0.5371], ["N", 0.8333, 0.6667, 0.5371], ["N", 0.8333, 0.1667, 0.5371], ["Ga", 0.0, 0.5, 0.4948], ["Ga", 0.1667, 0.8333, 0.4948], ["Ga", 0.0, 0.0, 0.4948], ["Ga", 0.1667, 0.3333, 0.4948], ["Ga", 0.3333, 0.6667, 0.4948], ["Ga", 0.3333, 0.1667, 0.4948], ["Ga", 0.5, 0.5, 0.4948], ["Ga", 0.6667, 0.8333, 0.4948], ["Ga", 0.5, 0.0, 0.4948], ["Ga", 0.6667, 0.3333, 0.4948], ["Ga", 0.8333, 0.6667, 0.4948], ["Ga", 0.8333, 0.1667, 0.4948], ["N", 0.1667, 0.6667, 0.4809], ["N", 0.3333, 1.0, 0.4809], ["N", 0.1667, 0.1667, 0.4809], ["N", 0.3333, 0.5, 0.4809], ["N", 0.5, 0.8333, 0.4809], ["N", 0.5, 0.3333, 0.4809], ["N", 0.6667, 0.6667, 0.4809], ["N", 0.8333, 1.0, 0.4809], ["N", 0.6667, 0.1667, 0.4809], ["N", 0.8333, 0.5, 0.4809], ["N", 0.0, 0.8333, 0.4809], ["N", 1.0, 0.3333, 0.4809], ["Ga", 0.1667, 0.6667, 0.4386], ["Ga", 0.3333, 1.0, 0.4386], ["Ga", 0.1667, 0.1667, 0.4386], ["Ga", 0.3333, 0.5, 0.4386], ["Ga", 0.5, 0.8333, 0.4386], ["Ga", 0.5, 0.3333, 0.4386], ["Ga", 0.6667, 0.6667, 0.4386], ["Ga", 0.8333, 1.0, 0.4386], ["Ga", 0.6667, 0.1667, 0.4386], ["Ga", 0.8333, 0.5, 0.4386], ["Ga", 0.0, 0.8333, 0.4386], ["Ga", 1.0, 0.3333, 0.4386], ["N", 0.0, 0.5, 0.4247], ["N", 0.1667, 0.8333, 0.4247], ["N", 0.0, 0.0, 0.4247], ["N", 0.1667, 0.3333, 0.4247], ["N", 0.3333, 0.6667, 0.4247], ["N", 0.3333, 0.1667, 0.4247], ["N", 0.5, 0.5, 0.4247], ["N", 0.6667, 0.8333, 0.4247], ["N", 0.5, 0.0, 0.4247], ["N", 0.6667, 0.3333, 0.4247], ["N", 0.8333, 0.6667, 0.4247], ["N", 0.8333, 0.1667, 0.4247], ["Ga", 0.0, 0.5, 0.3824], ["Ga", 0.1667, 0.8333, 0.3824], ["Ga", 0.0, 0.0, 0.3824], ["Ga", 0.1667, 0.3333, 0.3824], ["Ga", 0.3333, 0.6667, 0.3824], ["Ga", 0.3333, 0.1667, 0.3824], ["Ga", 0.5, 0.5, 0.3824], ["Ga", 0.6667, 0.8333, 0.3824], ["Ga", 0.5, 0.0, 0.3824], ["Ga", 0.6667, 0.3333, 0.3824], ["Ga", 0.8333, 0.6667, 0.3824], ["Ga", 0.8333, 0.1667, 0.3824], ["N", 0.1667, 0.6667, 0.3685], ["N", 0.3333, 1.0, 0.3685], ["N", 0.1667, 0.1667, 0.3685], ["N", 0.3333, 0.5, 0.3685], ["N", 0.5, 0.8333, 0.3685], ["N", 0.5, 0.3333, 0.3685], ["N", 0.6667, 0.6667, 0.3685], ["N", 0.8333, 1.0, 0.3685], ["N", 0.6667, 0.1667, 0.3685], ["N", 0.8333, 0.5, 0.3685], ["N", 0.0, 0.8333, 0.3685], ["N", 1.0, 0.3333, 0.3685], ["H", 0.3333, 1.0, 0.3464], ["H", 0.1667, 0.1667, 0.3464], ["H", 0.3333, 0.5, 0.3464], ["H", 0.5, 0.8333, 0.3464], ["H", 0.6667, 0.6667, 0.3464], ["H", 0.6667, 0.1667, 0.3464], ["H", 0.8333, 0.5, 0.3464], ["H", 0.0, 0.8333, 0.3464], ["H", 1.0, 0.3333, 0.3464], ["Ga", 0.0018, 0.5034, 0.001], ["Ga", 0.1721, 0.8365, 0.0014], ["Ga", 0.0021, 0.0071, 0.9979], ["Ga", 0.1724, 0.3331, 0.9993], ["Ga", 0.3296, 0.6632, 0.0003], ["Ga", 0.3347, 0.1668, 0.0013], ["Ga", 0.502, 0.5041, 0.0006], ["Ga", 0.6705, 0.8328, 0.0005], ["Ga", 0.5012, 0.0022, 0.0004], ["Ga", 0.6724, 0.3341, 0.9989], ["Ga", 0.8341, 0.6648, 0.9993], ["Ga", 0.8306, 0.163, 0.9998], ["N", 0.1672, 0.6681, 0.0153], ["N", 0.3367, 0.0016, 0.0154], ["N", 0.1677, 0.1664, 0.0144], ["N", 0.334, 0.4999, 0.0145], ["N", 0.5007, 0.8324, 0.0123], ["N", 0.5048, 0.3362, 0.0125], ["N", 0.6708, 0.6677, 0.0146], ["N", 0.8352, 0.0001, 0.0143], ["N", 0.6676, 0.1675, 0.0144], ["N", 0.8344, 0.5005, 0.0144], ["N", 0.0014, 0.8368, 0.0115], ["N", 0.0018, 0.3329, 0.0118], ["Ga", 0.1668, 0.6669, 0.0567], ["Ga", 0.334, 0.0002, 0.0568], ["Ga", 0.1662, 0.1663, 0.0561], ["Ga", 0.3332, 0.4998, 0.0563], ["Ga", 0.5001, 0.8332, 0.0556], ["Ga", 0.5013, 0.334, 0.0555], ["Ga", 0.6675, 0.6669, 0.0563], ["Ga", 0.834, 0.0001, 0.0561], ["Ga", 0.6668, 0.1671, 0.0561], ["Ga", 0.833, 0.5001, 0.0562], ["Ga", 0.9997, 0.8342, 0.0551], ["Ga", 0.0004, 0.3331, 0.0553], ["N", 0.0, 0.5, 0.0701], ["N", 0.1667, 0.8333, 0.0701], ["N", 0.0, 0.0, 0.0701], ["N", 0.1667, 0.3333, 0.0701], ["N", 0.3333, 0.6667, 0.0701], ["N", 0.3333, 0.1667, 0.0701], ["N", 0.5, 0.5, 0.0701], ["N", 0.6667, 0.8333, 0.0701], ["N", 0.5, 0.0, 0.0701], ["N", 0.6667, 0.3333, 0.0701], ["N", 0.8333, 0.6667, 0.0701], ["N", 0.8333, 0.1667, 0.0701], ["Ga", 0.0, 0.5, 0.1124], ["Ga", 0.1667, 0.8333, 0.1124], ["Ga", 0.0, 0.0, 0.1124], ["Ga", 0.1667, 0.3333, 0.1124], ["Ga", 0.3333, 0.6667, 0.1124], ["Ga", 0.3333, 0.1667, 0.1124], ["Ga", 0.5, 0.5, 0.1124], ["Ga", 0.6667, 0.8333, 0.1124], ["Ga", 0.5, 0.0, 0.1124], ["Ga", 0.6667, 0.3333, 0.1124], ["Ga", 0.8333, 0.6667, 0.1124], ["Ga", 0.8333, 0.1667, 0.1124], ["N", 0.1667, 0.6667, 0.1263], ["N", 0.3333, 1.0, 0.1263], ["N", 0.1667, 0.1667, 0.1263], ["N", 0.3333, 0.5, 0.1263], ["N", 0.5, 0.8333, 0.1263], ["N", 0.5, 0.3333, 0.1263], ["N", 0.6667, 0.6667, 0.1263], ["N", 0.8333, 1.0, 0.1263], ["N", 0.6667, 0.1667, 0.1263], ["N", 0.8333, 0.5, 0.1263], ["N", 0.0, 0.8333, 0.1263], ["N", 1.0, 0.3333, 0.1263], ["Ga", 0.1667, 0.6667, 0.1686], ["Ga", 0.3333, 1.0, 0.1686], ["Ga", 0.1667, 0.1667, 0.1686], ["Ga", 0.3333, 0.5, 0.1686], ["Ga", 0.5, 0.8333, 0.1686], ["Ga", 0.5, 0.3333, 0.1686], ["Ga", 0.6667, 0.6667, 0.1686], ["Ga", 0.8333, 1.0, 0.1686], ["Ga", 0.6667, 0.1667, 0.1686], ["Ga", 0.8333, 0.5, 0.1686], ["Ga", 0.0, 0.8333, 0.1686], ["Ga", 1.0, 0.3333, 0.1686], ["N", 0.0, 0.5, 0.1825], ["N", 0.1667, 0.8333, 0.1825], ["N", 0.0, 0.0, 0.1825], ["N", 0.1667, 0.3333, 0.1825], ["N", 0.3333, 0.6667, 0.1825], ["N", 0.3333, 0.1667, 0.1825], ["N", 0.5, 0.5, 0.1825], ["N", 0.6667, 0.8333, 0.1825], ["N", 0.5, 0.0, 0.1825], ["N", 0.6667, 0.3333, 0.1825], ["N", 0.8333, 0.6667, 0.1825], ["N", 0.8333, 0.1667, 0.1825], ["Ga", 0.0, 0.5, 0.2248], ["Ga", 0.1667, 0.8333, 0.2248], ["Ga", 0.0, 0.0, 0.2248], ["Ga", 0.1667, 0.3333, 0.2248], ["Ga", 0.3333, 0.6667, 0.2248], ["Ga", 0.3333, 0.1667, 0.2248], ["Ga", 0.5, 0.5, 0.2248], ["Ga", 0.6667, 0.8333, 0.2248], ["Ga", 0.5, 0.0, 0.2248], ["Ga", 0.6667, 0.3333, 0.2248], ["Ga", 0.8333, 0.6667, 0.2248], ["Ga", 0.8333, 0.1667, 0.2248], ["N", 0.1667, 0.6667, 0.2387], ["N", 0.3333, 1.0, 0.2387], ["N", 0.1667, 0.1667, 0.2387], ["N", 0.3333, 0.5, 0.2387], ["N", 0.5, 0.8333, 0.2387], ["N", 0.5, 0.3333, 0.2387], ["N", 0.6667, 0.6667, 0.2387], ["N", 0.8333, 1.0, 0.2387], ["N", 0.6667, 0.1667, 0.2387], ["N", 0.8333, 0.5, 0.2387], ["N", 0.0, 0.8333, 0.2387], ["N", 1.0, 0.3333, 0.2387], ["H", 0.3333, 1.0, 0.2607], ["H", 0.1667, 0.1667, 0.2607], ["H", 0.3333, 0.5, 0.2607], ["H", 0.5, 0.8333, 0.2607], ["H", 0.6667, 0.6667, 0.2607], ["H", 0.6667, 0.1667, 0.2607], ["H", 0.8333, 0.5, 0.2607], ["H", 0.0, 0.8333, 0.2607], ["H", 1.0, 0.3333, 0.2607], ["Ti", 0.696, 0.5231, 0.8345], ["Ti", 0.1936, 0.4814, 0.8356], ["O", 0.0676, 0.0857, 0.7453], ["O", 0.6651, 0.7092, 0.6915], ["O", 0.5148, 0.5136, 0.6441], ["O", 0.9959, 0.0502, 0.9587], ["O", 0.1941, 0.3161, 0.8431], ["O", 0.8883, 0.491, 0.7628], ["O", 0.1838, 0.0615, 0.9159], ["O", 0.286, 0.7356, 0.7552], ["O", 0.7153, 0.3327, 0.9597], ["Ti", 0.167, 0.683, 0.9403], ["O", 0.7265, 0.0949, 0.8042], ["Ti", 0.6815, 0.4642, 0.7552], ["O", 0.0557, 0.5003, 0.7036], ["O", 0.9536, 0.121, 0.9106], ["Ti", 0.1292, 0.1869, 0.9314], ["O", 0.0605, 0.5245, 0.6486], ["O", 0.7705, 0.2663, 0.6989], ["O", 0.2912, 0.6465, 0.853], ["O", 0.0057, 0.6112, 0.9119], ["O", 0.4996, 0.0269, 0.9606], ["Ti", 0.6962, 0.1454, 0.7696], ["O", 0.106, 0.5149, 0.8022], ["O", 0.3036, 0.2463, 0.791], ["Ti", 0.2587, 0.5753, 0.7717], ["O", 0.3666, 0.3453, 0.91], ["Sc", 0.3293, 0.5033, 0.9318], ["Ti", 0.8403, 0.701, 0.7152], ["O", 0.3219, 0.14, 0.9624], ["O", 0.2746, 0.9931, 0.7458], ["Ti", 0.5327, 0.671, 0.7235], ["Ti", 0.1531, 0.1862, 0.8144], ["O", 0.4941, 0.3578, 0.7506], ["O", 0.985, 0.8934, 0.8716], ["Ti", 0.1097, 0.9628, 0.7295], ["O", 0.4318, 0.5945, 0.7567], ["O", 0.7642, 0.4844, 0.7192], ["Ti", 0.5301, 0.4515, 0.8937], ["Ti", 0.7263, 0.0654, 0.8441], ["O", 0.6529, 0.3047, 0.6476], ["O", 0.254, 0.6342, 0.9103], ["O", 0.4695, 0.0566, 0.6976], ["O", 0.0304, 0.2131, 0.7924], ["O", 0.5037, 0.146, 0.916], ["O", 0.1357, 0.3548, 0.9113], ["Ti", 0.7848, 0.7996, 0.8707], ["O", 0.179, 0.8256, 0.6474], ["O", 0.5215, 0.6056, 0.9106], ["O", 0.1647, 0.415, 0.7505], ["O", 0.2099, 0.3269, 0.9605], ["Ti", 0.8843, 0.4029, 0.7217], ["O", 0.6512, 0.8235, 0.6457], ["Sc", 0.4258, 0.157, 0.77], ["O", 0.1217, 0.7751, 0.8584], ["Ti", 0.1501, 0.1548, 0.6682], ["Ti", 0.0225, 0.826, 0.8316], ["O", 0.2991, 0.1344, 0.6474], ["O", 0.837, 0.3237, 0.9145], ["O", 0.4543, 0.1342, 0.8114], ["Ti", 0.4757, 0.1603, 0.8487], ["O", 0.9859, 0.023, 0.6476], ["O", 0.0541, 0.4614, 0.8665], ["O", 0.7862, 0.1184, 0.9614], ["Ti", 0.3485, 0.0297, 0.9386], ["O", 0.211, 0.8434, 0.9621], ["O", 0.687, 0.638, 0.7431], ["O", 0.557, 0.3569, 0.8567], ["O", 0.4757, 0.0161, 0.6459], ["O", 0.9449, 0.6633, 0.686], ["O", 0.6285, 0.5055, 0.7976], ["O", 0.5092, 0.5467, 0.9619], ["O", 0.1875, 0.3195, 0.6454], ["O", 0.3936, 0.5571, 0.697], ["O", 0.042, 0.7348, 0.8002], ["O", 0.8682, 0.2311, 0.7473], ["Ti", 0.8449, 0.4935, 0.9349], ["O", 0.8324, 0.7244, 0.8331], ["Ti", 0.0369, 0.2304, 0.7541], ["O", 0.7223, 0.9018, 0.8535], ["O", 0.5862, 0.0869, 0.8578], ["Ti", 0.1611, 0.6471, 0.8786], ["Ti", 0.9607, 0.5504, 0.7983], ["O", 0.2832, 0.6286, 0.9617], ["Ti", 0.6563, 0.1549, 0.9348], ["O", 0.7699, 0.1338, 0.6472], ["Sc", 0.1846, 0.4441, 0.6782], ["Ti", 0.6492, 0.1668, 0.6673], ["Ti", 0.8221, 0.8547, 0.6645], ["Ti", 0.3246, 0.989, 0.6718], ["O", 0.8083, 0.6325, 0.9592], ["O", 0.1927, 0.0358, 0.6929], ["O", 0.2974, 0.0672, 0.8624], ["Ti", 0.6669, 0.6611, 0.9391], ["O", 0.8323, 0.4795, 0.8278], ["O", 0.0813, 0.0009, 0.8181], ["O", 0.5139, 0.8236, 0.7209], ["O", 0.1267, 0.2549, 0.6962], ["O", 0.6424, 0.607, 0.8649], ["O", 0.7778, 0.8193, 0.9109], ["O", 0.6531, 0.2809, 0.7704], ["Sc", 0.4364, 0.4504, 0.7835], ["Ti", 0.5069, 0.6452, 0.6627], ["O", 0.3313, 0.5281, 0.8052], ["O", 0.8414, 0.7357, 0.6438], ["Ti", 0.8048, 0.9917, 0.9349], ["O", 0.9144, 0.8851, 0.6999], ["O", 0.3473, 0.6401, 0.6477], ["Ti", 0.1652, 0.942, 0.8864], ["O", 0.7007, 0.8268, 0.9608], ["O", 0.2527, 0.8152, 0.698], ["O", 0.9824, 0.7792, 0.74], ["O", 0.6882, 0.5002, 0.916], ["O", 0.8843, 0.1952, 0.8598], ["Ti", 0.965, 0.2936, 0.8937], ["O", 0.6828, 0.0251, 0.9145], ["Ti", 0.387, 0.8871, 0.7302], ["O", 0.0029, 0.543, 0.9617], ["O", 0.5205, 0.0217, 0.7568], ["O", 0.2458, 0.8635, 0.9097], ["Ti", 0.0965, 0.6707, 0.6753]]}, "definitions": "The barrier for holes is the channel's valence edge less the insulator's, and that for electrons is the insulator's conduction edge less the channel's. By our own rule, the glass's valence edge passes over one filled level for every 20 anions, which in oxides usually puts it 0.2 to 0.7 eV under the highest, and with nitrogen can put it further. Its conduction edge passes over up to as many empty levels that are spread over fewer than ten atoms.", "run_times": ["r²SCAN and HSE06 on the channel's crystal (4 atoms): 11 s on 16 vCPUs (Intel Xeon).", "melt, quench and vibrations of the glass with PET-MAD, 6 runs (106 atoms): 1,578 to 1,669 s each on 4 vCPUs (AMD EPYC).", "r²SCAN relaxation of the glass in the DFT code, 6 runs (106 atoms): 140 to 824 s each on 16 vCPUs (AMD EPYC, Intel Xeon).", "levels of the glass in the DFT code, once with HSE06 and twice with dielectric-dependent PBE0, 6 runs (106 atoms): 296 to 1,146 s each on 16 vCPUs (AMD EPYC, Intel Xeon).", "melt and quench of the insulator on the channel with PET-MAD, 10 runs (289 atoms): 731 to 1,846 s each on 16 vCPUs (AMD EPYC, Intel Xeon).", "r²SCAN relaxation of the stack in the DFT code, 10 runs (379 atoms): 341 to 1,014 s each on 16 vCPUs (AMD EPYC, Intel Xeon)."]}